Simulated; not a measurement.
{"formula": "FeNi3", "space_group": "P4/mmm", "property": "magnetic ground state among collinear orders", "method": {"name": "r²SCAN", "program": "dft", "known_error": "On metals of V to Ni other than oxides and halides in our tests, it told rightly whether a magnet has a net moment or is an antiferromagnet in 82 of 96, made strong magnets' net moments 14% too large on average, and gave moments to 13 of 22 that have no magnetic order. Its competing phases and elements may have used one too. Put on one zero, their energies agreed within 0.13 meV per atom in nine of ten, but about one magnetic run in fifty ended in another state."}, "notes": ["The moments are spins alone, and a site's is that within a sphere whose radius is about 0.4 of its atom's shortest bond.", "A label such as Ni1 counts that element's sites, in the structure's order.", "Moments that are too large can reverse the polarisation's sign, as they do in iron.", "r²SCAN puts the magnetic metals Cr, Fe and Co too low in energy beside many of their compounds, so one that has been made can seem unstable, most of all where that element is among its competing phases.", "In our tests r²SCAN made most magnetic metals' net moments too large, a few by over half. A weak moment can be several times too large, and even a large one may not be real."], "caution": "Some of these results are doubtful; see the notes after them.", "values": {"magnetic_order": "ferromagnetic", "kind_of_order_is_decided_in_this_method": true, "net_moment_μB_per_formula_unit": 4.97, "magnetisation_T": 1.33, "site_moments_μB": {"Fe": 2.96, "Ni1": 0.76, "Ni2": 0.78}, "spin_polarisation_at_fermi_level_percent": -75, "list_of_orders": [{"order": "parallel spins", "energy_meV_per_magnetic_atom": 0}, {"order": "spins opposed in none of the Fe–Fe pairs at 2.48 Å and half at 7.05 Å", "energy_meV_per_magnetic_atom": 16.6}, {"order": "spins opposed in none of the Fe–Fe pairs at 2.48 Å and all at 7.05 Å", "energy_meV_per_magnetic_atom": 33}, {"order": "spins opposed in 1/4 of the Fe–Fe pairs at 2.48 Å and none at 7.05 Å", "energy_meV_per_magnetic_atom": 79}, {"order": "spins opposed in all of the Fe–Fe pairs at 2.48 Å and none at 7.05 Å", "energy_meV_per_magnetic_atom": 134}]}, "measured": ["Measured on FeNi3 (Pm-3m): ordered moment 3 μB (for Fe, ordered alloy, approximate value, neutron scattering).", "Measured on Ni3Fe (phase not stated): ordered moment 2.97 μB (for Fe, ordered alloy, order about 0.9 assumed, neutron diffraction).", "Measured on Fe0.25Ni0.75 (Pm-3m): ordered moment 3.1 μB (single crystal, for Fe, 300 K, atomically ordered, neutron scattering).", "Measured on FeNi3 (phase not stated): saturation magnetisation 1.22 T.", "Measured on Ni3Fe (Cu3Au type, Pm-3m): saturation magnetisation 1.257 T (ordered, approximate).", "Measured on FeNi3 (Cu3Au (L1_2) type, ordered, Pm-3m): saturation magnetisation 1.265 T (298 K).", "Measured on Ni3Fe (Pm-3m): saturation moment per atom 1.183 μB (magnetic induction).", "Measured on Fe0.25Ni0.75 (Pm-3m): saturation moment per atom 1.22 μB (single crystal, 300 K, atomically ordered, volume magnetization).", "Measured on Ni3Fe (Cu3Au type, Pm-3m): saturation moment per atom 1.2 μB (ordered, approximate)."], "structure": {"cell": {"a": 2.48, "c": 7.052}, "sites": [["Fe", "1a", 0, 0, 0], ["Ni", "1b", 0, 0, 0.5], ["Ni", "2h", 0.5, 0.5, 0.2544]], "relaxed_in": "r²SCAN", "starting_structure": "a calculated one from the Alexandria database"}, "ground_state": {"method": "r²SCAN", "program": "dft", "energy_above_hull_meV_per_atom": 86}, "notes_on_the_results": {"notes": ["By their coarse meshes of k-points, the list's energies can be several meV off.", "The polarisation is averaged over about 0.1 eV, and is negative since it favours the minority spin.", "The crystal lies 86 meV per atom above another structure of this formula, a measured one (COD 9013941) in space group Pm-3m.", "This is the lowest state found from 12 collinear starts. The list's distances and energies, per Fe or Ni atom, are from rougher runs with fewer k-points, on the structure relaxed from parallel spins. With the two compared states relaxed and with the full k-points, the best other state of short period lies 33 meV per Fe or Ni atom higher. An order that turns over less often, as with two layers up and two down, lies closer to parallel spins, at +16.6 meV per Fe or Ni atom in the rougher runs, but isn't counted as the best other state. The list leaves out further states, from +109 up."]}}